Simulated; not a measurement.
{"formula": "Sr3Al3TaSi2O14", "space_group": "P321", "property": "piezoelectric response", "method": {"name": "r²SCAN, from the Berry phases and stresses of strained cells, the Born charges and the vibrations at Γ, at 0 K", "program": "dft", "known_error": "In our tests of r²SCAN on three crystals like wurtzite, d₃₃ was 2 to 20% from the measured one, and a soft crystal's coefficients, or those whose electrons' and atoms' parts largely cancel, can be much further off."}, "notes": ["The coefficients are the independent ones of one domain, in Voigt's notation, with x along a and y in the plane of a and b. e is for a held strain, and d for a free crystal.", "The values leave out spin–orbit coupling.", "The remaining notes are on the crystal's structure and ground state.", "In a wide-gap oxide of Ti, V, Nb, Ta, Mo or W, the gap in r²SCAN is typically 0 to 15% below the measured edge of absorption, by our tests."], "values": {"largest_longitudinal_e_C_per_m2": 0.43, "largest_longitudinal_d_pC_per_N": 4.2, "largest_shear_d_pC_per_N": 8.4, "size_of_hydrostatic_d_pC_per_N": 0.0, "largest_longitudinal_g_mV_m_per_N": 45.3, "largest_thickness_coupling_k2_percent": 1.2, "largest_shear_thickness_coupling_k2_percent": 3.9, "largest_clamped_film_e31f_C_per_m2": 0.6, "largest_harvesting_figure_GPa": 3.9, "e_C_per_m2": {"e11": -0.43, "e14": 0.04}, "d_pC_per_N": {"d11": -4.2, "d14": 0.1}, "elastic_constants_GPa": {"C11": 167, "C12": 66.5, "C13": 77.2, "C33": 210, "C44": 64.9, "C14": -4.3}}, "structure": {"cell": {"a": 8.234, "c": 5.006}, "sites": [["Sr", "3e", 0.4263, 0, 0], ["Al", "3f", 0.742, 0, 0.5], ["Ta", "1a", 0, 0, 0], ["Si", "2d", "1/3", "2/3", 0.4711], ["O", "2d", "1/3", "2/3", 0.79], ["O", "6g", 0.1032, 0.2231, 0.7638], ["O", "6g", 0.1651, 0.694, 0.3415]], "relaxed_in": "r²SCAN", "starting_structure": "a calculated one from the Materials Cloud three-dimensional crystals database, as copied in the data set Massive Atomic Diversity"}, "ground_state": {"method": "r²SCAN", "program": "dft", "energy_above_hull_meV_per_atom": 0, "magnetic_order": "none"}, "notes_on_the_results": {"notes": ["The longitudinal e is largest in size along a, at −0.43 C/m². Of that, +0.09 comes from the electrons with the atoms held, and −0.52 from the atoms' shifts, to which the vibration at 143 cm⁻¹ (47% O, 25% Sr and 16% Al, by kinetic energy) gives −0.45.", "A plate's most nearly longitudinal thickness vibration has a coupling k² of up to 1.2%, with the plate's normal along a. Along it, the static permittivity with the cell held is 10.1, and the stiffness against stretching is 167 GPa. A shear thickness vibration's k² is up to 3.9%, with the normal along (x, y, z) = (0.00, −1.00, 0.01). Its motion is along (x, y, z) = (1.00, 0.00, 0.00), with an e of 0.43 C/m² in size and a stiffness at zero field of 50.5 GPa. The static permittivity along that normal is 10.1.", "In a film that its substrate holds in the plane, the transverse coefficient e₃₁,f, which is the charge on its faces for a stretch in the plane, is up to 0.60 C/m² in size, with the film's normal along a. With that normal, e₃₁,f is +0.60 C/m² for a stretch along (x, y, z) = (0.00, 1.00, 0.08), against +0.19 for one across that. Of the +0.60, −0.11 comes from the electrons with the atoms held, and +0.71 from the atoms' shifts, to which the vibration at 143 cm⁻¹ (47% O, 25% Sr and 16% Al, by kinetic energy) gives +0.63. The harvesting figure e₃₁,f²/ε is up to 3.9 GPa, with the normal along a, where the film's relative permittivity is 10.2.", "In size, the largest longitudinal d is 4.2 pC/N, along a. The largest voltage coefficient g of a plate with electrodes on its faces, which is d over the free crystal's permittivity, both along its normal, is 45.3 mV m/N, along a. The largest shear coefficient of any cut is 8.4 pC/N in size, with the field along (x, y, z) = (0.00, −1.00, 0.01), and the shear in a plane that contains the field. The crystal isn't polar, so an equal pressure on all sides gives no polarisation."]}, "run_times": {"this_property": ["r²SCAN DFPT Γ-point phonons, permittivity and Born charges with their ground state (23 atoms, 36 k-points, 36-point k-mesh for the density and further k-points of its own for the field's response): 54 s on 16 vCPUs (AMD EPYC).", "r²SCAN single point with Berry-phase polarisation, 5 runs (23 atoms, 45 k-points): 42 to 63 s each on 4 vCPUs (AMD EPYC), summing to 4.7 min.", "Together these used 33 vCPU-minutes."]}}